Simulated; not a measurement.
{"formula": "ScCoSi", "space_group": "Pnma", "property": "magnetic ground state among collinear orders", "method": {"name": "r²SCAN", "program": "dft", "known_error": "On metals of V to Ni other than oxides and halides in our tests, it told rightly whether a magnet has a net moment or is an antiferromagnet in 82 of 96, made strong magnets' net moments 14% too large on average, and gave moments to 13 of 22 that have no magnetic order. Its competing phases and elements may have used any of our builds. Put on one zero, their energies agreed within 0.13 meV per atom in nine of ten, but about one magnetic run in fifty ended in another state."}, "notes": ["The moments are spins alone, and a site's is that within a sphere whose radius is about 0.4 of its atom's shortest bond.", "Plain r²SCAN's moments in the antiferromagnetic metals that we tested were about right where the measured ones are large, but 1 to 2 μB too high where those are about 2 μB or less. Plain r²SCAN also gives moments, small or large, to many metals that have no magnetic order."], "caution": "Some of these results are doubtful; see the notes after them.", "structure": {"cell": {"a": 6.445, "b": 3.979, "c": 6.789}, "sites": [["Sc", "4c", 0.0106, 0.25, 0.1958], ["Co", "4c", 0.3491, 0.25, 0.9408], ["Si", "4c", 0.2048, 0.25, 0.6105]], "relaxed_in": "r²SCAN", "starting_structure": "a calculated one from the Materials Project"}, "values": {"magnetic_order": "antiferromagnetic", "kind_of_order_is_decided_in_this_method": true, "net_moment_μB_per_formula_unit": 0.0, "site_moments_μB": {"Co": [0.59, -0.59]}, "list_of_orders": [{"order": "the ground state's order (spins opposed in half of the Co–Co pairs at 2.88 Å, 2/3 at 4.13 Å, all at 5.27 Å and none at 6.77 Å)", "energy_meV_per_magnetic_atom": -4.5}, {"order": "spins opposed in half of the Co–Co pairs at 2.88 Å, 2/3 at 4.13 Å, none at 5.27 Å and all at 6.77 Å", "energy_meV_per_magnetic_atom": -3.9}, {"order": "spins opposed in half of the Co–Co pairs at 2.88 Å, half at 4.13 Å, half at 5.27 Å and none at 6.77 Å (0.4 μB on Co)", "energy_meV_per_magnetic_atom": -0.7}, {"order": "spins opposed in half of the Co–Co pairs at 2.88 Å, half at 4.13 Å, half at 5.27 Å and all at 6.77 Å (0.4 μB on Co)", "energy_meV_per_magnetic_atom": -0.6}, {"order": "no moments", "energy_meV_per_magnetic_atom": 0}]}, "ground_state": {"method": "r²SCAN", "program": "dft", "energy_above_hull_meV_per_atom": 0}, "notes_on_the_results": {"notes": ["By their coarse meshes of k-points, the list's energies can be several meV off.", "Spins are opposed in half of the Co–Co pairs at 2.90 Å and in all at 3.98 Å. The spins form alternating (210) layers, 2.5 Å apart. DFT often gives a metal weak moments that the real one lacks, so this one's may not be real.", "This is the lowest state found from 15 collinear starts. The list's distances and energies, per Co, are from rougher runs with fewer k-points, on the structure relaxed from parallel spins. With the two compared states relaxed and with the full k-points, this state lies 6.3 meV per Co below the state without moments. The list leaves out further states, from −0.3 up."]}}